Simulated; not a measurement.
{"step": "SiIN(CH3)2* → SiN(CH3)2* + I*", "face": "Mo₅Si₃(110)", "about": "Part of a network of reactions for the thermal atomic layer deposition of Mo5Si3 on itself. The slab was cut from the crystal at rev-vdW-DF2's lattice (a = 9.661, c = 4.905 Å), and is 6.8 Å thick, with its lowest 39% of atoms held and Si outermost. In rev-vdW-DF2 it had the lowest surface energy of 18 endings of 3 low-index faces that aren't polar, each in its smallest cell, at chemical potentials midway between those of the film's equilibria with its two neighbouring solids. In rev-vdW-DF2's tests of this slab with Cl, CO and an adatom, a finer k-mesh than the energies' moved an energy of adsorption by up to 0.01 eV (0.7%), a wider cell (where the site was the same) by 0.010 eV (0.5%), and more held layers by 0.11 eV (5.8%), where the percentages are of those energies' mean size.", "method": "Plane-wave PAW DFT in our DFT code. rev-vdW-DF2 made the structures and vibrations, from starts that learned potentials proposed, and r²SCAN+rVV10, optB88-vdW and RPBE are single points on those structures. optB88-vdW is close kin to rev-vdW-DF2, so their agreement shows little, and RPBE has no dispersion, so it binds large fragments too weakly. A star marks what is adsorbed. Each fragment is alone in its cell on a clean face, where a film that grows is crowded and rough. Energies are electronic, with no zero-point energy unless they say so. The slab is Mo30Si24, with its lowest 21 atoms held, in a cell of 1.01 nm² by 25 Å, with a dipole correction. Its k-mesh is 2×2 shifted for structures and 3×3 for energies, which are extrapolated from a Gaussian smearing of 0.2 eV. Each energy had a search for lower electronic states. rev-vdW-DF2's also tested for a magnet, and the other methods have spin only where it found one. Wavenumbers are with the slab held still, so by the reduced mass the stretch of a bond to one of its atoms is too low, by up to about half where that atom is much the lighter. Reactants and products are each at their lowest found, and apart, from runs that aren't among those timed here. Atoms count as bonded within 1.22 times the sum of their covalent radii plus 0.1 Å, and hollows of different stacking aren't told apart.", "search": "The learned potential PET-MAD began 18 scans and 40 guesses with the bonds half made, and refined the lowest, which it also tried at 24 other places. Another learned potential climbed from 32 copies of the lowest tops. DFT tried 2 of the lowest paths, and a lower one may exist. Moves between sites and conformers are taken to be faster than the step. One calculator jumped between all these structures, which is the likely cause of any warning on its trajectory's energy.", "known_errors": ["Against 15 barriers of small molecules on Ru, Rh, Ir and NiAl, derived from measurements (three are those of functionals that match molecular beams, one of them RPBE), the mean absolute error was 0.41 eV (46% of the mean size) in rev-vdW-DF2, 0.50 (55%) in r²SCAN+rVV10, 0.35 (39%) in optB88-vdW and 0.16 (18%) in RPBE. On average rev-vdW-DF2 put the 7 from the gas 0.56 eV (77%) too low, the 5 splittings on the surface 0.29 eV (31%) too low and the 3 recombinations 0.28 eV (22%) too high. In rev-vdW-DF2, 29 differences between them of over 0.2 eV (0.87 on average) were 58% off, and 86% had the right sign. So rev-vdW-DF2 missed our pass mark (0.2 eV and 25%, with differences under 50% off and 85% right in sign). RPBE met it. Trends between faces are barely tested. No measured case had a halogen, a precursor or a large ligand, or was on Mo or a silicide.", "A random 162 steps were searched again on PET-MAD alone, about three times as hard and from another seed. In rev-vdW-DF2 its top was over 0.1 eV lower (about 14% of a typical barrier) in 24, and that much higher in 11. Only 10 of the lower ones were converged saddles that lead to the products, and those were at most 0.5 eV lower.", "As a test of the program alone, VASP made r²SCAN+rVV10 single points on the same structures for 1099 steps of smaller fragments without spin. Its barriers differed from our DFT code's by a mean 0.004 eV (0.6% of their mean size), and by at most 0.03."], "outcome": "The top is a saddle that was converged on DFT's forces, with a negative curvature along its mode. DFT relaxations from its two sides gave the structures before and after it. Those could stop at 0.05 eV/Å, so either may be a shelf and no true minimum.", "top_above_the_reactants_eV": {"rev-vdW-DF2": 0.17, "r²SCAN+rVV10": 0.2, "optB88-vdW": 0.18, "RPBE": 0.11, "range": "0.09 eV, 55% of their mean size (0.03 eV without RPBE)"}, "reaction_energy_eV": {"rev-vdW-DF2": -0.83, "r²SCAN+rVV10": -0.91, "optB88-vdW": -0.78, "RPBE": -0.88, "range": "0.13 eV, 15% of their mean size (0.13 eV without RPBE)", "signs": "agree"}, "rates": {"about": "By transition-state theory, at kT/h over the highest in free energy of the top and the two sides, with no tunnelling, diffusion or count of equivalent paths. Where two fragments meet, a constant is per site, and is to be multiplied by both coverages. The adsorbate's atoms vibrate harmonically on a rigid slab, with imaginary modes and those under 50 cm⁻¹ raised to that, which understates the entropy of what is loosely bound.", "°C": [200, 300, 400], "forward": {"rev-vdW-DF2_zero_point_change_to_the_top_eV": 0.0, "rev-vdW-DF2_prefactor_over_the_top_at_300_°C_per_s": "6.6e+12", "log10_rate_constant_per_s": {"rev-vdW-DF2": [11.0, 11.3, 11.6], "r²SCAN+rVV10": [10.7, 11.1, 11.4], "optB88-vdW": [10.9, 11.3, 11.5], "RPBE": [11.7, 11.9, 12.1], "range": [1.0, 0.8, 0.7], "range_without_RPBE": [0.3, 0.2, 0.2]}}, "backward": {"rev-vdW-DF2_zero_point_change_to_the_top_eV": -0.02, "rev-vdW-DF2_prefactor_over_the_top_at_300_°C_per_s": "5.5e+12", "log10_rate_constant_per_s": {"rev-vdW-DF2": [2.2, 4.1, 5.4], "r²SCAN+rVV10": [1.1, 3.2, 4.6], "optB88-vdW": [2.6, 4.4, 5.7], "RPBE": [2.4, 4.2, 5.5], "range": [1.5, 1.2, 1.1], "range_without_RPBE": [1.5, 1.2, 1.1]}}}, "in_rev-vdW-DF2": {"apart": {"SiIN(CH3)2*": "Si to 2 Mo", "SiN(CH3)2*": "Si to 2 Mo and 1 Si", "I*": "I to 2 Mo"}, "along_the_path": {"before": {"eV_against_the_top_on_the_structures_mesh": -0.17, "parting_Si10–I11_Å": 2.56, "bonded": "Si to 2 Mo"}, "top": {"eV_against_the_top_on_the_structures_mesh": 0.0, "parting_Si10–I11_Å": 2.89, "bonded": "Si to 2 Mo; I to 1 Si"}, "after": {"eV_against_the_top_on_the_structures_mesh": -0.98, "parting_Si10–I11_Å": 4.96, "bonded": "Si to 2 Mo; I to 2 Mo"}}, "at_the_top": {"bonds_to_the_slab_Å": {"Si10–Mo(s)": [2.46, 2.47], "I11–Si(s)": [3.08]}, "own_bonds_Å": {"C1–N5": 1.46, "N5–C6": 1.46, "N5–Si10": 1.72, "Si10–I11": 2.89}, "bader_charge_e": -0.22, "bader_charges_e": {"C1": 0.34, "N5": -1.44, "C6": 0.34, "Si10": 0.92, "I11": -0.43}, "work_function_eV": {"clean": 4.92, "with_it": 4.58}, "d_band_centre_of_the_bonded_atoms_when_clean_eV": -0.32, "largest_move_of_a_slab_atom_Å": 0.16, "wavenumbers_cm-1": "45i 33 41 54 68 70 119 174 183 200 215 293 328 392 682 969 1043 1070 1118 1146 1258 1388 1412 1420 1431 1439 1460 2883 2887 2940 2946 3005 3005", "structure_Å": "C1 0.00 0.00 3.47; H2 0.56 -0.58 4.22; H3 -0.73 0.63 3.99; H4 -0.55 -0.70 2.82; N5 0.89 0.83 2.67; C6 1.63 1.82 3.46; H7 0.92 2.48 3.98; H8 2.25 2.43 2.80; H9 2.27 1.33 4.21; Si10 1.47 0.31 1.14; I11 3.50 -1.53 2.05; Mo(s) 2.25 1.49 -0.87; Mo(s) 0.34 -0.58 -0.87; Si(s) 3.08 -1.20 -0.98"}}, "run_times": ["a search for a fragment's poses with the learned potential PET-MAD (65 atoms): 425 s on 16 vCPUs (Intel Xeon).", "a search for a step's saddles with the learned potential PET-MAD (65 atoms): 971 s on 16 vCPUs (AMD EPYC).", "rev-vdW-DF2 search for a saddle and its ends in our DFT code, with the learned potential PET-MAD choosing the steps (65 atoms): 502 s on 16 vCPUs (AMD EPYC).", "rev-vdW-DF2 relaxation of a slab in our DFT code (54 atoms): 20 s on 16 vCPUs (AMD EPYC).", "rev-vdW-DF2 single point on a slab in our DFT code, with a search for lower electronic states, 3 runs (54 to 65 atoms): 17 to 187 s each on 16 vCPUs (AMD EPYC, Intel Xeon).", "r²SCAN+rVV10 single point on a slab in our DFT code, with a search for lower electronic states, 2 runs (54 to 65 atoms): 51 to 98 s each on 16 vCPUs (AMD EPYC).", "optB88-vdW single point on a slab in our DFT code, with a search for lower electronic states, 2 runs (54 to 65 atoms): 34 to 41 s each on 16 vCPUs (Intel Xeon).", "RPBE single point on a slab in our DFT code, with a search for lower electronic states, 2 runs (54 to 65 atoms): 35 to 41 s each on 16 vCPUs (AMD EPYC, Intel Xeon).", "searches for saddles and their ends with a learned potential, and not DFT (65 atoms): 10 s on one shared H100.", "rev-vdW-DF2 force constants of an adsorbate by finite differences in our DFT code, 2 runs (65 atoms): 508 to 726 s each on 16 vCPUs (Intel Xeon)."]}